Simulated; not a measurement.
{"formula": "SrMgSi", "space_group": "Pnma", "property": "shifts of the vibrations at Γ with pressure", "method": {"name": "harmonic modes at Γ, from force constants by perturbation theory in r²SCAN, in cells with 1% less and more volume, with the shape and atoms relaxed", "program": "The DFT code, with our own scripts for the modes and their slopes", "known_error": "In our tests on 14 insulators without moments, half of 62 measured slopes, all under 10 cm⁻¹ per GPa, were met within 0.4, and nine in ten within 1.1."}, "notes": ["A Grüneisen parameter is −d ln ν/d ln V, and a slope is that times the frequency over the bulk modulus, both at zero pressure and 0 K.", "In our tests, two codes' Grüneisen parameters differed by up to 0.15 for lines above 170 cm⁻¹, and mostly by up to 0.4 for those from 90 to 150, and none under 90 was compared. For a line near 90 cm⁻¹ that pressure softens fast, they were −5.9 and −4.4.", "Polar modes are taken at their transverse frequencies.", "The remaining notes are on the crystal's structure and ground state.", "A real form can lie above another if it is made at high pressure or temperature. DFT can also misrank two forms, as r²SCAN puts rutile above anatase, and hcp Co above bcc."], "caution": "The crystal's structure or ground state is in some doubt; see the notes after the results.", "structure": {"cell": {"a": 7.82, "b": 4.597, "c": 8.476}, "sites": [["Sr", "4c", 0.0139, 0.25, 0.1843], ["Mg", "4c", 0.1427, 0.25, 0.5646], ["Si", "4c", 0.2824, 0.25, 0.8923]], "relaxed_in": "r²SCAN", "starting_structure": "a calculated one from the Materials Project"}, "values": {"highest_mode_slope_cm-1_per_GPa": 5.5, "highest_mode_gruneisen_parameter": 0.86, "least_gruneisen_parameter_of_modes_from_50_cm-1": 0.4, "modes": [{"frequency_cm-1": 88, "symmetry": "B3u", "allowed_in": "infrared", "gruneisen_parameter": 1.6, "slope_cm-1_per_GPa": 3.2, "kinetic_energy_and_motion": "Sr 91%"}, {"frequency_cm-1": 89, "symmetry": "Ag", "allowed_in": "Raman", "gruneisen_parameter": 1.4, "slope_cm-1_per_GPa": 2.8, "kinetic_energy_and_motion": "Sr 94%"}, {"frequency_cm-1": 95, "symmetry": "Au", "allowed_in": "neither Raman nor infrared", "gruneisen_parameter": 1.7, "slope_cm-1_per_GPa": 3.6, "kinetic_energy_and_motion": "Sr 98%"}, {"frequency_cm-1": 100, "symmetry": "B1g", "allowed_in": "Raman", "gruneisen_parameter": 1.4, "slope_cm-1_per_GPa": 3.2, "kinetic_energy_and_motion": "Sr 95%"}, {"frequency_cm-1": 102, "symmetry": "Ag", "allowed_in": "Raman", "gruneisen_parameter": 0.4, "slope_cm-1_per_GPa": 0.8, "kinetic_energy_and_motion": "Sr 82%"}, {"frequency_cm-1": 105, "symmetry": "B2g", "allowed_in": "Raman", "gruneisen_parameter": 1.6, "slope_cm-1_per_GPa": 3.8, "kinetic_energy_and_motion": "Sr 89%"}, {"frequency_cm-1": 108, "symmetry": "B3g", "allowed_in": "Raman", "gruneisen_parameter": 1.6, "slope_cm-1_per_GPa": 3.8, "kinetic_energy_and_motion": "Sr 99%"}, {"frequency_cm-1": 110, "symmetry": "B1u", "allowed_in": "infrared", "gruneisen_parameter": 1.9, "slope_cm-1_per_GPa": 4.6, "kinetic_energy_and_motion": "Sr 64%, Mg 25%"}, {"frequency_cm-1": 127, "symmetry": "B2g", "allowed_in": "Raman", "gruneisen_parameter": 1.2, "slope_cm-1_per_GPa": 3.6, "kinetic_energy_and_motion": "Sr 95%"}, {"frequency_cm-1": 154, "symmetry": "B1u", "allowed_in": "infrared", "gruneisen_parameter": 1.6, "slope_cm-1_per_GPa": 5.6, "kinetic_energy_and_motion": "Si 56%, Sr 35%"}, {"frequency_cm-1": 155, "symmetry": "B3u", "allowed_in": "infrared", "gruneisen_parameter": 1.5, "slope_cm-1_per_GPa": 5.3, "kinetic_energy_and_motion": "Sr 37%, Mg 33%, Si 31%"}, {"frequency_cm-1": 159, "symmetry": "B2u", "allowed_in": "infrared", "gruneisen_parameter": 1.8, "slope_cm-1_per_GPa": 6.3, "kinetic_energy_and_motion": "Sr 37%, Si 35%, Mg 27%"}, {"frequency_cm-1": 161, "symmetry": "Au", "allowed_in": "neither Raman nor infrared", "gruneisen_parameter": 1.3, "slope_cm-1_per_GPa": 4.8, "kinetic_energy_and_motion": "Mg 50%, Si 48%"}, {"frequency_cm-1": 166, "symmetry": "Ag", "allowed_in": "Raman", "gruneisen_parameter": 1.2, "slope_cm-1_per_GPa": 4.4, "kinetic_energy_and_motion": "Si 60%, Mg 28%"}, {"frequency_cm-1": 169, "symmetry": "B3g", "allowed_in": "Raman", "gruneisen_parameter": 1.0, "slope_cm-1_per_GPa": 3.8, "kinetic_energy_and_motion": "Si 60%, Mg 39%"}, {"frequency_cm-1": 179, "symmetry": "B3u", "allowed_in": "infrared", "gruneisen_parameter": 3.34, "slope_cm-1_per_GPa": 13.5, "kinetic_energy_and_motion": "Mg 53%, Si 41%; stretches Mg–Si"}, {"frequency_cm-1": 184, "symmetry": "B1g", "allowed_in": "Raman", "gruneisen_parameter": 0.89, "slope_cm-1_per_GPa": 3.7, "kinetic_energy_and_motion": "Si 62%, Mg 38%"}, {"frequency_cm-1": 194, "symmetry": "Ag", "allowed_in": "Raman", "gruneisen_parameter": 0.84, "slope_cm-1_per_GPa": 3.7, "kinetic_energy_and_motion": "Mg 56%, Si 40%"}, {"frequency_cm-1": 195, "symmetry": "B1u", "allowed_in": "infrared", "gruneisen_parameter": 1.52, "slope_cm-1_per_GPa": 6.7, "kinetic_energy_and_motion": "Mg 34%, Si 34%, Sr 32%"}, {"frequency_cm-1": 205, "symmetry": "B2g", "allowed_in": "Raman", "gruneisen_parameter": 0.81, "slope_cm-1_per_GPa": 3.8, "kinetic_energy_and_motion": "Mg 88%"}, {"frequency_cm-1": 222, "symmetry": "B3u", "allowed_in": "infrared", "gruneisen_parameter": 1.2, "slope_cm-1_per_GPa": 6.0, "kinetic_energy_and_motion": "Si 69%, Mg 31%; stretches Mg–Si"}, {"frequency_cm-1": 224, "symmetry": "B2g", "allowed_in": "Raman", "gruneisen_parameter": 1.83, "slope_cm-1_per_GPa": 9.2, "kinetic_energy_and_motion": "Si 79%; stretches Mg–Si"}, {"frequency_cm-1": 227, "symmetry": "Ag", "allowed_in": "Raman", "gruneisen_parameter": 1.58, "slope_cm-1_per_GPa": 8.1, "kinetic_energy_and_motion": "Si 53%, Mg 41%; stretches Mg–Si"}, {"frequency_cm-1": 235, "symmetry": "B1u", "allowed_in": "infrared", "gruneisen_parameter": 1.32, "slope_cm-1_per_GPa": 7.0, "kinetic_energy_and_motion": "Si 60%, Mg 39%; stretches Mg–Si"}, {"frequency_cm-1": 239, "symmetry": "B2g", "allowed_in": "Raman", "gruneisen_parameter": 1.46, "slope_cm-1_per_GPa": 7.8, "kinetic_energy_and_motion": "Mg 48%, Si 48%; stretches Mg–Si"}, {"frequency_cm-1": 245, "symmetry": "Ag", "allowed_in": "Raman", "gruneisen_parameter": 1.91, "slope_cm-1_per_GPa": 10.5, "kinetic_energy_and_motion": "Mg 64%, Si 33%; stretches Mg–Si"}, {"frequency_cm-1": 250, "symmetry": "B2g", "allowed_in": "Raman", "gruneisen_parameter": 0.96, "slope_cm-1_per_GPa": 5.4, "kinetic_energy_and_motion": "Si 58%, Mg 39%; stretches Mg–Si"}, {"frequency_cm-1": 259, "symmetry": "Au", "allowed_in": "neither Raman nor infrared", "gruneisen_parameter": 1.42, "slope_cm-1_per_GPa": 8.2, "kinetic_energy_and_motion": "Si 51%, Mg 48%; stretches Mg–Si"}, {"frequency_cm-1": 259, "symmetry": "B1g", "allowed_in": "Raman", "gruneisen_parameter": 1.47, "slope_cm-1_per_GPa": 8.6, "kinetic_energy_and_motion": "Mg 58%, Si 38%; stretches Mg–Si"}, {"frequency_cm-1": 268, "symmetry": "B1u", "allowed_in": "infrared", "gruneisen_parameter": 1.25, "slope_cm-1_per_GPa": 7.6, "kinetic_energy_and_motion": "Mg 76%, Si 20%; stretches Mg–Si"}, {"frequency_cm-1": 273, "symmetry": "B2u", "allowed_in": "infrared", "gruneisen_parameter": 1.24, "slope_cm-1_per_GPa": 7.6, "kinetic_energy_and_motion": "Mg 55%, Si 45%; stretches Mg–Si"}, {"frequency_cm-1": 273, "symmetry": "B3g", "allowed_in": "Raman", "gruneisen_parameter": 1.27, "slope_cm-1_per_GPa": 7.8, "kinetic_energy_and_motion": "Mg 59%, Si 40%; stretches Mg–Si"}, {"frequency_cm-1": 283, "symmetry": "B3u", "allowed_in": "infrared", "gruneisen_parameter": 0.86, "slope_cm-1_per_GPa": 5.5, "kinetic_energy_and_motion": "Mg 57%, Si 40%; stretches Mg–Si"}], "bulk_modulus_GPa": 44, "percent_change_of_axes_for_1_percent_of_volume": {"a": 0.28, "b": 0.19, "c": 0.52}}, "ground_state": {"method": "r²SCAN", "program": "dft", "energy_above_hull_meV_per_atom": 12, "magnetic_order": "none"}, "notes_on_the_results": {"notes": ["A separate calculation of its harmonic spectrum, by frozen waves, found no imaginary mode at its own wavevectors.", "The remaining notes are on the crystal's structure and ground state.", "The crystal lies 12 meV per atom above another structure of this formula, one built by analogy with a form of BaMgSi, in space group P4/nmm.", "In r²SCAN, a gap as narrow as this crystal's is often half the real one, or less."]}, "run_times": {"this_property": ["r²SCAN relaxation in a fixed cell, 6 runs (12 atoms, 128 k-points): from 6 s (1 step) to 13 s (4 steps) on 16 vCPUs (AMD EPYC), summing to 54 s.", "r²SCAN DFPT Γ-point phonons with their ground state, 3 runs (12 atoms, 128 k-points): 34 to 41 s each on 16 vCPUs (AMD EPYC), summing to 1.9 min.", "Together these used 44 vCPU-minutes."]}}